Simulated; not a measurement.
{"formula": "UH2I2Cl2", "space_group": "C2/m", "property": "refractive index and optical absorption", "method": {"name": "r²SCAN+rVV10 by independent particles, moved to HSE06's gap, without excitons, local fields, phonons or spin–orbit coupling", "program": "dft", "known_error": "We have no test on magnets, and in our tests on 54 other crystals with direct gaps over 1.2 eV, it missed the refractive index measured below the gap by 3% on average."}, "notes": ["Spin–orbit coupling, which is left out, splits a partly filled f shell, and may change the gap and this spectrum markedly.", "The onsets share the error of HSE06's gap. We have no test on such magnets, and in our tests on four magnetic dioxides of actinides HSE06 missed the measured gap by 0.3 eV on average.", "Coordinates of k are in the reciprocal axes of the conventional cell.", "The remaining notes are on the crystal's structure and ground state.", "A partly filled 5f shell has several states in r²SCAN, and a calculation can end in one that is up to 0.1 eV per atom above the lowest, with another gap and another ranking of the magnetic orders.", "The ground state's moments on uranium are the spins alone, without the orbital moments that spin–orbit coupling brings. The real moments on uranium, and their order, may be quite different, or they may vanish.", "r²SCAN puts the filled 5f levels of uranium too high and the empty ones too low, so the real gap may be much wider than r²SCAN's, as it was by 1.5 to 2 eV in our tests of three dioxides.", "With spin–orbit coupling a gap in r²SCAN+rVV10 is usually too narrow, so it needn't be nearer the real one than the gap without.", "r²SCAN+rVV10 can choose the wrong magnetic order, or give one to a crystal that really has none."], "caution": "The crystal's structure or ground state is in some doubt; see the notes after the results.", "values": {"refractive_index_at_long_wavelengths": 1.87, "electronic_permittivity": 3.49, "refractive_index_at_589_nm": 1.92, "refractive_index_at_589_nm_by_polarisation": {"at 14° from c": 1.86, "at 29° from a": 1.9, "along b": 2.01}, "birefringence_at_long_wavelengths": 0.109, "birefringence_at_589_nm": 0.142, "abbe_number": 19, "onset_of_direct_absorption_at_1_per_μm_eV": 3.23, "onset_above_band_gap_eV": 0.23, "onset_of_direct_absorption_at_10_per_μm_eV": 3.7, "direct_absorption_at_589_nm_per_μm": 0, "efficiency_of_an_ideal_solar_cell_0.5_μm_thick_by_direct_absorption_percent": 2.2}, "structure": {"cell": {"a": 13.767, "b": 4.43, "c": 9.542, "beta": 133.3}, "sites": [["U", "2a", 0, 0, 0], ["H", "4i", 0.0356, 0, 0.524], ["I", "4i", 0.4282, 0, 0.1418], ["Cl", "4i", 0.2356, 0, 0.3202]], "relaxed_in": "r²SCAN+rVV10", "starting_structure": "a calculated one from the Alexandria database"}, "ground_state": {"method": "r²SCAN+rVV10", "program": "dft", "energy_above_hull_meV_per_atom": 40, "magnetic_order": "ferromagnetic", "kind_of_order_is_decided_in_this_method": false}, "notes_on_the_results": {"notes": ["Every transition is moved up by 1.99 eV, which makes the least direct gap 3.08 eV, as in HSE06. The band gap in HSE06 is 3.00 eV, and without phonons nothing is absorbed between the two.", "The transition across r²SCAN+rVV10's least direct gap, at the zone-boundary point k = (0, 0, 0.5), is forbidden or nearly so: its Kane energy 2|p|²/m is under 0.01 eV. The first transition at that point whose mean Kane energy is 1 eV or more lies 2.78 eV higher.", "Some polarisation reaches 1 per μm at 3.21 eV, and at 3.35 eV all of them do, a spread of 0.14 eV. The first polarisation lies at 33° from c and the last along b, 90° apart.", "Up to 10 eV, the mean ε₂, smoothed by 0.1 eV, has 5 peaks, of which the lowest in energy and the most prominent are 1.5 at 3.8 eV, 2.7 at 5.8 eV, 4.1 at 7.4 eV and 5.3 at 9.0 eV.", "Sunlight (AM1.5G) offers 1.9 mA/cm² above the band gap of 3.00 eV, of which a film 500 nm thick on a mirror, with no reflection at its front, absorbs 0.9 by direct transitions. With only the radiative loss of a perfect absorber with that gap, a film's efficiency would be 2.2%. That is as uncertain as the absorption near the edge.", "The shift exceeds the gap that it corrects, so the strength of the absorption near the edge is uncertain. Where that absorption is strong, the index is uncertain too, even at long wavelengths. In a magnet one shift for all transitions is crude, and those within an ion's own shell, which colour many such crystals, are missing. Local fields would lower the index and the absorption most for light polarised perpendicular to its chains. With uranium, spin–orbit coupling could lower the edge by anything from almost nothing to about 1.2 eV, and no value from this spectrum is corrected for that. If p, d or f levels of uranium and I form a band edge, spin–orbit coupling mixes them, which can brighten a weak or forbidden transition, though not one that parity forbids, and can shrink the spread between polarisations. r²SCAN+rVV10 misplaces the f levels of uranium, so the transitions from or to them are unreliable.", "The remaining notes are on the crystal's structure and ground state.", "The magnetic order is undecided, since the lowest states are too close to rank with confidence."]}, "run_times": {"this_property": ["HSE06 single point with band energies, 2 runs (7 atoms, 45 k-points, bands at 6 k-points, spin-polarised): 6.7 to 7.2 min each on 16 vCPUs (Intel Xeon).", "PBEsol+U single point, 2 runs (7 atoms, 24 k-points, spin-polarised): 15 to 34 s each on 4 vCPUs (Intel Xeon).", "PBEsol+U search for the lowest filling of the orbitals (7 atoms, 24 k-points, spin-polarised, light settings): 2.4 min on 4 vCPUs (Intel Xeon).", "r²SCAN+rVV10 single point with independent-particle optics, 2 runs (7 atoms, 192 k-points, spin-polarised): 2.9 min (1 k-point for the optics, 24 empty bands) and 4.0 min (50 empty bands, k·p interpolation between the k-points) on 16 vCPUs (Intel Xeon).", "Together these used 5.8 vCPU-hours."]}}